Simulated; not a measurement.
{"formula": "Sc3InC", "space_group": "Pm-3m", "property": "pair of antisites", "of": {"defect": "In and Sc on each other's sites", "charge": 0}, "method": {"name": "r²SCAN supercell, relaxed in a fixed cell", "program": "dft", "known_error": "It wasn't checked against measurement; in our tests larger cells changed it by up to 0.52 eV, and may change it by more where the two atoms aren't neighbours or leave their sites."}, "notes": ["Two nearby atoms of unlike elements, from among In and Sc, were exchanged in a supercell of 50 atoms that repeats every 10.2 Å, and all atoms were relaxed in the fixed cell."], "values": {"energy_to_exchange_two_nearby_atoms_eV": 5.68}, "structure": {"cell": {"a": 4.543}, "sites": [["Sc", "3c", 0, 0.5, 0.5], ["In", "1a", 0, 0, 0], ["C", "1b", 0.5, 0.5, 0.5]], "relaxed_in": "r²SCAN", "starting_structure": "a calculated one from the Materials Project"}, "ground_state": {"method": "r²SCAN", "program": "dft", "energy_above_hull_meV_per_atom": 0, "magnetic_order": "none"}, "notes_on_the_results": {"notes": ["The pair is In–Sc (3.21 Å), whose exchange takes 5.68 eV.", "The mean distance to the atoms that were nearest to each site goes from 3.21 to 3.24 Å with Sc on In's site (11 Sc and 1 In) and from 2.27 to 2.35 Å with In on Sc's site (2 C).", "The exchanged atoms' moments: Sc +1.0 μB, against +0.0 on its own site. Each is counted in a sphere whose size follows the atom's shortest bond, so part of a change can come from that. It has a moment of 4.97 μB.", "A learned potential (PET-OMat) gave DFT its first guess, and found no other low minimum by pushing the atoms around this pair, leaving aside any in which it goes back."]}, "run_times": {"this_property": ["The learned potential PET-OMat, relaxations of a supercell with an antisite pair (50 atoms, 1 defect position): 19 s on 16 vCPUs (AMD EPYC).", "r²SCAN relaxation in a fixed cell, 3 runs (50 atoms, 18 k-points): from 50 s (4 steps) to 2.4 min (spin-polarised, 5 steps) on 16 vCPUs (AMD EPYC), summing to 4.2 min.", "r²SCAN single point, 2 runs (50 atoms, spin-polarised): 73 s (18 k-points) and 12 min (180 k-points) on 16 vCPUs (AMD EPYC).", "r²SCAN single point, 2 runs (5 atoms): 10 s (180 k-points) and 47 s (1,800 k-points) on 4 vCPUs (AMD EPYC).", "Together these used 4.7 vCPU-hours.", "Its runs, timed or not, include those on the perfect crystal."]}}